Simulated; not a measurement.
{"formula": "Fe4O5", "space_group": "Cmcm", "property": "vacancy", "of": {"defect": "O vacancy", "site": ["O", "8f", 0, 0.0793, 0.1484], "charge": 0}, "method": {"name": "r²SCAN+U (U = 2.5 eV on Fe) supercell, relaxed in a fixed cell", "program": "dft", "known_error": ""}, "notes": ["It is in an antiferromagnetic supercell of 108 atoms that repeats every 8.7 Å.", "With a U, the energy of elemental O has a shift that is fitted to measured formation enthalpies.", "In the compound the chemical potential of O is at most its element's, and wherever it is lower, the vacancy costs less by as much.", "Only the neutral defect was calculated, though in a crystal with a gap a charged one may cost less.", "An element's sites are numbered in the order in which the structure lists them.", "The remaining notes are on the crystal's structure and ground state.", "In our tests on oxides, the gap in r²SCAN with a U missed measured ones by 0.5 eV on average, and was about as often too wide as too narrow.", "r²SCAN+U can choose the wrong magnetic order, or give one to a crystal that really has none."], "caution": "Some of these results are doubtful; see the notes after them.", "structure": {"cell": {"a": 2.885, "b": 9.946, "c": 12.593}, "sites": [["Fe", "4a", 0, 0, 0], ["Fe", "4c", 0, 0.4944, 0.25], ["Fe", "8f", 0, 0.2625, 0.6156], ["O", "4c", 0, 0.8458, 0.25], ["O", "8f", 0, 0.0793, 0.1484], ["O", "8f", 0, 0.3654, 0.0358]], "relaxed_in": "r²SCAN+U (U = 2.5 eV on Fe)", "starting_structure": "a measured one from the Crystallography Open Database"}, "values": {"formation_energy_with_its_atom_put_in_its_element_eV": 3.46, "element_as": "O₂'s fitted energy", "change_of_net_moment_muB": 0.0}, "ground_state": {"method": "r²SCAN+U", "program": "dft", "energy_above_hull_meV_per_atom": 68, "magnetic_order": "antiferromagnetic", "kind_of_order_is_decided_in_this_method": false}, "notes_on_the_results": {"notes": ["Those differ slightly, which adds to the error of any difference between the runs, and can by itself fail a check.", "Of the sites that DFT relaxed, the cheapest is O2.", "Relaxing moves the nearest atoms: 5 Fe by 0.02 to 0.17 Å outwards.", "The crystal's gap in r²SCAN+U is 0.96 eV, and the vacancy leaves no level deep in it, and no free electrons or holes. Its filled levels lie in the valence band or near it, so any electrons that it frees lie that low, which doesn't rule out a deep donor.", "Taken as a simple anion's, the vacancy frees two electrons. A U can hold them on single atoms, so relaxations were started with them on chosen atoms, and with none chosen. In the lowest, they go mainly to 2 Fe at 2.1 Å from the empty site. The moment within those atoms' spheres is 3.4 to 3.5 μB, against 3.9 in the crystal. Every start ended in that state. Other placements may be lower.", "A learned potential (PET-OMat) gave DFT its first guesses, and found no other low minimum by pushing the atoms around this vacancy. Also relaxed: O1 from a pushed guess, 0.20 eV higher (its largest move is O's 0.26 Å); O1 from its first guess, 0.23 eV higher (its largest move is Fe's 0.21 Å); O3, 0.83 eV higher (its largest move is O's 0.20 Å).", "The remaining notes are on the crystal's structure and ground state.", "An atom of Fe has a shortest bond of 2.03 Å, against 2.20 in the starting structure.", "The lowest calculated mixture of competing phases rests on the fitted energy of Fe, with which that metal's compounds are usually off by 0.1 eV for each of its atoms, and seldom by over 0.3. Alloys and other metal-rich compounds of Fe are left out in r²SCAN+U, and one of them might lower the mixture.", "The magnetic order is undecided, since the lowest states are too close to rank with confidence.", "In its magnetic order, a distortion shifts atoms by up to 0.03 Å, which is averaged out in the structure that is given."]}, "run_times": {"this_property": ["The learned potential PET-OMat, relaxations of a supercell with a vacancy (107 atoms, 3 defect positions): 2.4 min on 16 vCPUs (AMD EPYC).", "r²SCAN+U relaxation in a fixed cell, 14 runs (12 k-points, spin-polarised): from 7.7 min (108 atoms, 5 steps) to 36 min (107 atoms, 8 steps) on 16 vCPUs (Intel Xeon), summing to 4.8 h.", "r²SCAN+U single point, 3 runs (spin-polarised): from 44 s (36 atoms, 120 k-points) to 11 min (107 atoms, 40 k-points) on 16 vCPUs (Intel Xeon), summing to 12 min.", "r²SCAN+U relaxation in a fixed cell (107 atoms, 12 k-points, spin-polarised, 5 steps): 2.8 h on 16 vCPUs (Intel Xeon).", "Together these used 126 vCPU-hours.", "Its runs, timed or not, include those on the perfect crystal, but not any shared ones behind its element's energy."]}}